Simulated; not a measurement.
{"formula": "C10H12Br2O4", "space_group": "P2_1/c", "property": "effective masses", "method": {"name": "r²SCAN+rVV10 without spin–orbit coupling or phonons, as the bare bands' conductivity masses, averaged over each edge's carriers at 300 K", "program": "The DFT code and BoltzTraP2 26.3.1"}, "notes": ["A carrier's mass is the harmonic mean over directions.", "The distance to the next band is the least at one k-point, among the states within 0.1 eV of the edge.", "A density-of-states mass gives the effective density of states at 300 K, and can lie under the conductivity mass where a band isn't parabolic.", "Values are capped at 50 mₑ. A heavier mass is only rough, and the interpolation's noise can make it far too light.", "Coordinates of k are in the reciprocal axes of the conventional cell.", "The remaining notes are on the crystal's structure and ground state.", "In a crystal of molecules, the gap in r²SCAN+rVV10 was typically 35 to 45% narrower than by G₀W₀ in our tests."], "values": {"electron_mass_mₑ": 4.2, "electron_masses_by_direction_mₑ": {"along c": 1.8, "along b": 6.7, "normal to the bc plane": "over 50"}, "electron_density_of_states_mass_mₑ": 4.7, "effective_density_of_conduction_states_at_300_K_per_cm3": 2.6e+20, "conduction_bottom_at": "zone-boundary point k = (0.5, 0, 0)", "distance_to_the_next_conduction_band_eV": 0.25, "hole_mass_mₑ": 20, "hole_masses_by_direction_mₑ": {"along b": 11, "along c": 20, "normal to the bc plane": "over 50"}, "hole_density_of_states_mass_mₑ": 14, "effective_density_of_valence_states_at_300_K_per_cm3": 1.3e+21, "valence_top_at": "near k = (0.31, 0, 0.23)", "distance_to_the_next_valence_band_eV": 0.0}, "structure": {"cell": {"a": 13.666, "b": 5.403, "c": 7.938, "beta": 99.13}, "sites": [["C", "4e", 0.0128, 0.1175, 0.4663], ["C", "4e", 0.0885, 0.1601, 0.3796], ["C", "4e", 0.1594, 0.5258, 0.8386], ["C", "4e", 0.3004, 0.586, 0.7083], ["C", "4e", 0.3486, 0.0271, 0.0707], ["H", "4e", 0.0337, 0.7732, 0.0122], ["H", "4e", 0.1009, 0.1535, 0.8369], ["H", "4e", 0.2665, 0.7613, 0.6625], ["H", "4e", 0.296, 0.0793, 0.9591], ["H", "4e", 0.3535, 0.6203, 0.8239], ["H", "4e", 0.4046, 0.5973, 0.5352], ["O", "4e", 0.1625, 0.7443, 0.8769], ["O", "4e", 0.2248, 0.0787, 0.2494], ["Br", "4e", 0.4214, 0.1682, 0.6482]], "relaxed_in": "r²SCAN+rVV10", "starting_structure": "a measured one from the Crystallography Open Database"}, "ground_state": {"method": "r²SCAN+rVV10", "program": "dft", "energy_above_hull_meV_per_atom": 244, "magnetic_order": "none"}, "notes_on_the_results": {"notes": ["Electrons, whose edge lies at the zone-boundary point k = (0.5, 0, 0): 1.77 mₑ along c, 6.65 along b and 1200 normal to the bc plane, with a harmonic mean of 4.19. Their density-of-states mass, with all bands and valleys, is 4.70 mₑ. At the edge's own wavevector, the next band lies 0.53 eV higher. Among the states within 0.1 eV of the edge, that vertical distance falls to about 0.25 eV.", "The valence band comes within 0.02 eV of its top at the zone-boundary point k = (0.5, 0, 0) too.", "Holes, whose edge lies at a point near k = (0.31, 0, 0.23): 11.4 mₑ along b, 20.2 along c and 72 normal to the bc plane, with a harmonic mean of 19.8. Their band comes within 0.02 eV of that edge at the zone-boundary point k = (0.5, 0, 0), where the gap counts as direct. Their density-of-states mass, with all bands and valleys, is 13.9 mₑ. At the edge's own wavevector, the next band lies 0.06 eV lower. Among the states within 0.1 eV of the edge, that vertical distance falls to zero.", "The remaining notes are on the crystal's structure and ground state.", "Its volume ends 8% smaller than in the measured structure from which it began. The calculation leaves out thermal and zero-point expansion."], "on_the_method": {"known_error": "We have no test on crystals of molecules or on bands as narrow as its electrons' and holes', whose masses depend strongly on the functional, and whose real carriers often hop as small polarons."}}, "run_times": {"this_property": ["r²SCAN+rVV10 single point with band energies, 6 runs (56 atoms, 18 k-points): from 10 s (bands at 33 k-points) to 59 s (bands at 193 k-points) on 16 vCPUs, summing to 3.0 min.", "BoltzTraP2, band interpolation and Boltzmann transport (56 atoms, 12 bands, 263 irreducible k-points): 6 s on 4 vCPUs (AMD EPYC).", "Together these used 49 vCPU-minutes."]}}